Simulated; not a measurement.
{"formula": "Fe3RhIr6", "space_group": "P2_1/m", "property": "magnetic ground state among collinear orders", "method": {"name": "r²SCAN", "program": "dft", "known_error": "On metals of V to Ni other than oxides and halides in our tests, it told rightly whether a magnet has a net moment or is an antiferromagnet in 82 of 96, made strong magnets' net moments 14% too large on average, and gave moments to 13 of 22 that have no magnetic order. Its competing phases and elements may have used any of our builds. Put on one zero, their energies agreed within 0.13 meV per atom in nine of ten, but about one magnetic run in fifty ended in another state."}, "notes": ["The moments are spins alone, and a site's is that within a sphere whose radius is about 0.4 of its atom's shortest bond.", "A label such as Fe1 counts that element's sites, in the structure's order.", "The values with spin–orbit coupling rest on a further run, with no atom moved and the spins started along c. All the others leave it out.", "r²SCAN puts the magnetic metals Cr, Fe and Co too low in energy beside many of their compounds, so one that has been made can seem unstable, most of all where that element is among its competing phases.", "Plain r²SCAN's moments in the antiferromagnetic metals that we tested were about right where the measured ones are large, but 1 to 2 μB too high where those are about 2 μB or less. Plain r²SCAN also gives moments, small or large, to many metals that have no magnetic order."], "caution": "Some of these results are doubtful; see the notes after them.", "values": {"magnetic_order": "antiferromagnetic", "kind_of_order_is_decided_in_this_method": true, "net_moment_μB_per_formula_unit": 0.0, "site_moments_μB": {"Fe1": [3.05, -3.05], "Fe2": [3.17, -3.17], "Fe3": [3.13, -3.13], "Rh": [0.19, -0.19], "Ir1": [0.04, -0.04], "Ir2": [0.06, -0.06], "Ir3": [0.09, -0.09], "Ir4": [0.05, -0.05]}, "with_spin_orbit": {"sizes_of_spin_moments_μB": {"Fe": {"from": 3.02, "to": 3.15}, "Rh": 0.18}}, "without_it_on_the_same_k_points": {"sizes_of_spin_moments_μB": {"Fe": {"from": 3.05, "to": 3.17}, "Rh": 0.19}}, "list_of_orders": [{"order": "the ground state's order (spins opposed in all of the Fe1–Fe1 pairs at 2.66 Å, all of the Fe1–Fe3 pairs at 2.70 Å, all of the Fe2–Fe3 pairs at 2.73 Å and none of the Fe2–Fe2 pairs at 4.66 Å)", "energy_meV_per_magnetic_atom": -125}, {"order": "spins opposed in all of the Fe1–Fe1 pairs at 2.66 Å, all of the Fe1–Fe3 pairs at 2.70 Å, all of the Fe2–Fe3 pairs at 2.73 Å and all of the Fe2–Fe2 pairs at 4.66 Å", "energy_meV_per_magnetic_atom": -110}, {"order": "spins opposed in half of the Fe1–Fe1 pairs at 2.66 Å, half of the Fe1–Fe3 pairs at 2.70 Å, half of the Fe2–Fe3 pairs at 2.73 Å and half of the Fe2–Fe2 pairs at 4.66 Å", "energy_meV_per_magnetic_atom": -104}, {"order": "parallel spins", "energy_meV_per_magnetic_atom": 0}]}, "structure": {"cell": {"a": 8.298, "b": 3.844, "c": 8.527, "beta": 92.03}, "sites": [["Fe", "2e", 0.0502, 0.25, 0.3991], ["Fe", "2e", 0.2473, 0.25, 0.9891], ["Fe", "2e", 0.8522, 0.25, 0.8075], ["Rh", "2e", 0.4508, 0.25, 0.5973], ["Ir", "2e", 0.1437, 0.25, 0.695], ["Ir", "2e", 0.3398, 0.25, 0.2912], ["Ir", "2e", 0.5524, 0.25, 0.9025], ["Ir", "2e", 0.6504, 0.25, 0.2036], ["Ir", "2e", 0.7593, 0.25, 0.5066], ["Ir", "2e", 0.9536, 0.25, 0.102]], "relaxed_in": "r²SCAN", "starting_structure": "a calculated one from the Alexandria database"}, "ground_state": {"method": "r²SCAN", "program": "dft", "energy_above_hull_meV_per_atom": 42}, "notes_on_the_results": {"notes": ["By their coarse meshes of k-points, the list's energies can be several meV off.", "Spins are opposed in all of the Fe1–Fe1 pairs at 2.73 Å and in all of the Fe2–Fe3 pairs at 2.74 Å. The spins form alternating (001) layers, 1.8 Å apart.", "This is the lowest state found from 47 collinear starts. The list's distances and energies, per Fe, are from rougher runs with fewer k-points, on the structure relaxed from parallel spins. With the two compared states relaxed and with the full k-points, this state lies 156 meV per Fe below parallel spins. The list leaves out further states, from −90 up."]}}